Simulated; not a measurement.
{"formula": "BaAg5", "space_group": "P6/mmm", "property": "surface energy and work function", "of": {"face": "(1 0 -1 0)", "terminations": ["half a plane of Ag, with 2 Ag at 0.84 Å beneath it as cut", "half a plane of Ag, with BaAg at 1.69 Å beneath it as cut"]}, "method": {"name": "r²SCAN on a slab", "program": "dft", "known_error": "In our r²SCAN tests, work functions were 0.2 eV too low on average and up to 0.7 (37 faces of 16 crystals), and five elements' mean surface energies within 21% of measurement; compounds' are untested."}, "notes": ["The surface stress is rough: in our test on one face of a metal, it went from 0.8 to 1.9 N/m with the mesh and the thickness.", "The cut leaves half of one plane on each side, and a face that ends in a whole plane can have very different values.", "The cut breaks 24.2 Ag–Ag (2.85 to 3.38 Å) and 24.2 Ba–Ag (3.38 to 3.72 Å) bonds per nm², for the two new faces together.", "The slab's two sides differ, so its energy and stress are their means, and any pair of numbers is in the order of the terminations.", "The slab is bare and stoichiometric. A learned potential (PET-OMat) chose its cut and starting positions, from which r²SCAN relaxed it, with its middle held. A reconstruction may have been missed, and no other thickness was tried."], "structure": {"cell": {"a": 5.851, "c": 4.589}, "sites": [["Ba", "1a", 0, 0, 0], ["Ag", "2c", "1/3", "2/3", 0], ["Ag", "3g", 0.5, 0, 0.5]], "relaxed_in": "r²SCAN", "starting_structure": "a measured one from the Crystallography Open Database", "slab": {"atoms": 36, "thickness_A": 15.2, "surface_cell": {"a": 4.59, "b": 11.7, "gamma": 90.0}}}, "values": {"mean_surface_energy_J_per_m2": 0.76, "work_function_eV": [4.2, 3.02], "mean_tensile_surface_stress_averaged_over_directions_N_per_m": 0.5, "outer_atoms_move_out_from_slab_middle_A": [{"Ag": -0.22}, {"Ag": -0.34}]}, "ground_state": {"method": "r²SCAN", "program": "dft", "energy_above_hull_meV_per_atom": 0, "magnetic_order": "none"}, "notes_on_the_results": {"notes": ["Another cut of this face gives 0.69 J/m², as the mean of its two sides."]}, "run_times": {"this_property": ["The learned potential PET-OMat, first guess at the structure, which DFT may not use (6 atoms): 12 s on 4 vCPUs (AMD EPYC).", "The learned potential PET-OMat, screening and relaxations of candidate slabs, 3 runs (at most 112 atoms): from 42 s (1 face) to 2.6 min (12 faces) on 16 vCPUs (AMD EPYC), summing to 4.2 min.", "r²SCAN relaxation in a fixed cell, 5 runs (cell with vacuum): from 15 s (18 atoms, 49 k-points, 4 steps) to 1.8 min (36 atoms, 32 k-points, 4 steps) on 16 vCPUs (AMD EPYC), summing to 5.7 min.", "r²SCAN single point, 6 runs: from 26 s (12 atoms, 780 k-points) to 2.4 min (60 atoms, 40 k-points, cell with vacuum) on 16 vCPUs (AMD EPYC), summing to 8.3 min.", "r²SCAN single point, 4 runs: from 17 s (6 atoms, 1,500 k-points) to 62 s (6 atoms, 1,560 k-points) on 4 vCPUs (AMD EPYC), summing to 2.8 min.", "Together these used 5.1 vCPU-hours.", "These runs were for 5 cuts of its faces together."]}}